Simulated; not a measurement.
{"formula": "FeZrTe2", "space_group": "Pmna", "property": "orbital make-up of the electronic states", "method": {"name": "r²SCAN+rVV10, with Löwdin's projections of the states", "program": "our DFT code", "known_error": "In our tests on 61 crystals, our DFT code and VASP agreed within 0.05 eV on a centre and 1 point on a share nine times in ten, but another choice of orbitals often changes a share by 10 to 60% of itself, and typically moves a centre by 0.1 eV, or by 0.3 for an early metal's d and 0.7 for a metal's p."}, "notes": ["Our DFT code projects the states on free atoms' orbitals, made orthogonal by Löwdin's method, and our own script averages over energy, so counts and shares are approximate.", "A shell's centre is the mean energy of the middle 80% of its filled states, over all its element's atoms, and its marks are the means around their 10% and 90% points. Its count includes its share of the bonds, so a formally empty shell has one too.", "Energies are from the Fermi level, and states are counted down to −12 eV, or −17 for Zr 4d, Te 5s and Te 5p. A shell may have gaps between its marks, so its centre is a mean and needn't be a level. Weight in a distant band can pull a mark far out, and the centre too.", "Densities of states are of both spins, and are converged to about 5%, except beside narrow peaks and in dips. Those at the Fermi level are averaged over about 0.1 eV, so beside a steep edge they take in its tail.", "The rest of the states lies in shells that aren't named, such as most elements' outer s, or in no orbital, as between the atoms. Most metals' empty p shells aren't projected on, so their neighbours' counts and shares take in part of that weight.", "These states are calculated without spin–orbit coupling, which would split Te 5p.", "The remaining notes are on the crystal's structure and ground state.", "r²SCAN+rVV10 can give a metal moments that are too large, or that the real one lacks, and can choose the wrong order.", "r²SCAN puts the magnetic metals Cr, Fe and Co too low in energy beside many of their compounds, so this crystal's energy above the hull may be too high."], "structure": {"cell": {"a": 8.321, "b": 7.412, "c": 6.651}, "sites": [["Fe", "4h", 0, 0.1449, 0.1494], ["Zr", "4e", 0.2791, 0, 0], ["Te", "4g", 0.25, 0.3303, 0.25], ["Te", "4h", 0, 0.2067, 0.7574]], "relaxed_in": "r²SCAN+rVV10", "starting_structure": "a calculated one from the Alexandria database"}, "values": {"filled_shells": {"Fe 3d": {"electrons_per_atom": 6.7, "centre_eV": -3.0, "lower_mark_eV": -4.7, "upper_mark_eV": -0.9}, "Zr 4d": {"electrons_per_atom": 3.2, "centre_eV": -2.68, "lower_mark_eV": null, "upper_mark_eV": -0.7}, "Te 5s": {"electrons_per_atom": 1.8, "centre_eV": -11.94, "lower_mark_eV": -12.6, "upper_mark_eV": -8.1}, "Te 5p": {"electrons_per_atom": 4.4, "centre_eV": -3.55, "lower_mark_eV": -5.5, "upper_mark_eV": -1.5}}, "states_at_the_fermi_level_per_eV_per_atom": 0.48, "mean_states_per_eV_per_atom_in_ranges_from_the_fermi_level": {"−1.5 to 0 eV": 0.57, "−0.3 to 0 eV": 0.33, "0 to 0.3 eV": 0.5, "0 to 1.5 eV": 0.7}, "shares_at_the_fermi_level_percent": {"Fe 3d": 43, "Zr 4d": 35, "Te 5p": 16, "Te 5s": 1, "the rest": 6}, "states_at_the_fermi_level_per_eV_per_atom_of_its_element": {"Fe 3d": 0.81, "Zr 4d": 0.66, "Te 5s": 0.006, "Te 5p": 0.16}}, "ground_state": {"method": "r²SCAN+rVV10", "program": "our DFT code", "energy_above_hull_meV_per_atom": 171, "magnetic_order": "antiferromagnetic"}, "notes_on_the_results": {"notes": ["Part of Zr 4d lies far down, among the s bands, which pull its lower mark down to −7.0 eV, so that isn't given as a value.", "Within 1.5 eV of the Fermi level the density of states, per eV and atom and averaged over about 0.1 eV, is highest (1.12) at +0.85 eV. It stays above half of that from +0.28 to +1.28 eV. Within 1.5 eV of the Fermi level it is lowest (0.25) at −0.20 eV."]}, "run_times": {"this_property": ["Our DFT code, r²SCAN+rVV10 single point with density of states (32 atoms, 90 k-points, 400-point k-mesh for the density of states, spin-polarised): 13 min on 16 vCPUs (Intel Xeon)."]}}